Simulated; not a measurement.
{"formula": "LaSc2Zr", "space_group": "R3m", "property": "optical response and colour of a metal", "method": {"name": "r²SCAN", "program": "dft", "known_error": "In our tests on 21 metals, its reflectance near 633 nm missed the measured one by 4 percentage points in the median, but by 19 to 28 in copper, TiN and AuAl₂, and in an earlier test by 38 in VN."}, "notes": ["The spectrum is that of independent particles, without local fields or spin–orbit coupling. The free electrons' damping isn't calculated, but taken as 0.1 eV. The transitions between bands are smeared by 0.1 eV, and their lifetimes, which would smooth peaks and dips, are left out.", "A reflectance is a flat surface's at normal incidence, and the colour is that of its mirror reflection in daylight. They and ε are means over polarisations. The film is free-standing and has that mean ε, and the sunlight is AM1.5G. The sphere is far smaller than the wavelength, and a value for a range is a mean over photon energy.", "These are the figures of the magnetic order that is given, and can change much with that order. The plasma energy and colour can be far off if the moments are false. r²SCAN misplaces the f levels of La, so the transitions from or to them are unreliable.", "The lowest plasmon is taken as the first energy at which ε₁ rises through zero with an ε₂ under 2, or under 5 if that zero is sharp. The strongest peak of energy loss can lie far higher. Over 8 eV ε₁ often grazes zero, so the plasmon can be many eV wide, and another zero could have counted. Its energy hasn't been tested against measurement."], "caution": "The crystal's structure or ground state is in some doubt; see the notes after the results.", "values": {"unscreened_plasma_energy_of_free_electrons_eV": 3.14, "least_unscreened_plasma_energy_over_polarisations_eV": 2.09, "polarisation_of_plasmon_and_onset": "across c", "lowest_plasmon_eV": 12.62, "interband_onset_eV": null, "reflectance_percent": {"450 nm": 63, "550 nm": 62, "633 nm": 62, "650 nm": 62}, "permittivity_at_633_nm": {"ε1": -6.6, "ε2": 24}, "interband_ε2": {"0.5 eV": 92, "0.75 eV": 55, "1 eV": 45, "1.25 eV": 35, "1.5 eV": 29, "2 eV": 23, "3 eV": 11, "5 eV": 4.3}, "plasmonic_quality_−ε1/ε2_at_633_nm": 0.28, "colour_CIELAB": {"L*": 83, "a*": 1, "b*": -1, "C*": 2}, "sunlight_absorbed_by_an_opaque_piece_percent": 35, "daylight_through_a_10_nm_film_percent": 21, "width_of_hyperbolic_range_eV": 0.0, "absorption_of_a_small_sphere_in_water_um2_per_um3": {"400 to 700 nm": 15, "700 to 1350 nm": 4.5}, "mean_interband_ε2_from_800_to_2500_nm": 47}, "structure": {"cell": {"a": 3.377, "c": 32.599}, "sites": [["La", "3a", 0, 0, 0], ["Sc", "3a", 0, 0, 0.4224], ["Sc", "3a", 0, 0, 0.5754], ["Zr", "3a", 0, 0, 0.1654]], "relaxed_in": "r²SCAN", "starting_structure": "a calculated one from the Alexandria database"}, "ground_state": {"method": "r²SCAN", "program": "dft", "energy_above_hull_meV_per_atom": 88, "magnetic_order": "ferrimagnetic", "kind_of_order_is_decided_in_this_method": false}, "notes_on_the_results": {"notes": ["The free electrons' plasma energy is 3.14 eV (3.6 across c and 2.1 along c). The plasmon is given for light polarised across c, where the crystal conducts best. With the transitions between bands, the lowest plasmon lies at 12.62 eV, where that polarisation's ε₁ rises through zero and ε₂, with the free electrons' part, is 0.48.", "For light polarised across c, the ε₂ of the transitions between bands is already over 1 at 0.3 eV, the lowest energy that is looked at, so no onset is given. A clear window, in which it stays under 1 just above the plasmon, is looked for only where the plasmon lies under 5 eV.", "At 633 nm, depending on the polarisation, it reflects 63% across c and 60% along c, a contrast of 3 points.", "The absorption of a small sphere of it in water has no strong, clear peak between 0.5 and 5 eV, but rises to 121 μm² per μm³ by 5 eV. The sphere's plasmon needs ε₁ near −3.5 and a small ε₂.", "From 0.3 eV, the lowest energy that is looked at, to 0.36 eV, ε₁ is negative for one polarisation and positive for another. But to count as hyperbolic it has to be larger in size than ε₂ in both, and no such range is 0.05 eV wide. Within that stretch it comes nearest at 0.30 eV, where ε is −69 + 181i across c and 17 + 196i along c.", "The remaining notes are on the crystal's structure and ground state.", "The magnetic order is undecided, since the lowest states are too close to rank with confidence. DFT often gives a metal weak moments that the real one lacks, so this one's may not be real."]}, "run_times": {"this_property": ["r²SCAN single point with independent-particle optics (4 atoms, 2,000 k-points, 82 bands, k·p interpolation between the k-points, spin-polarised): 79 s on 16 vCPUs (Intel Xeon)."]}}